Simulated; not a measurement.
{"film": "amorphous In–Ga–Zn oxide (In:Ga:Zn = 2:2:1)", "defect": "one added H", "method": "Plane-wave PAW DFT in VASP 6.6.1, with the potentials In_d, Ga_d_GW, Zn, O and H, at 450 eV, in a periodic amorphous cell of about 72 metal atoms, made self-consistent at the one k-point (¼, ¼, ¼). Each run begins with a rough one in PBEsol, which in a charged cell gives a BRMIX warning, as it starts from neutral atoms. Every run is a single point at a structure that r²SCAN relaxed in our DFT code, in a cell that a learned potential had quenched. A defect's structure is a minimum from a search about one site. It needn't be the lowest there, nor its charge the stable one. The cell has one defect for about 100 O, and a uniform background cancels any charge. Its O are matched to the perfect film's by the least movement, which also names any vacant site, and a distance from the defect is from the nearest of that site and its H. The O K edge is the absorption of X-rays by one O's 1s electron, in the dipole approximation, as the mean of three polarisations. The cell is made self-consistent, without spin, with a whole 1s electron or half of one taken from that O and from the cell, in the meta-GGA r²SCAN or LAK. With that density held, the empty levels are found at four special k-points. A line's energy is its level, plus the cost in total energy of the whole hole in the same functional, plus one constant for each method, which puts crystalline ZnO's highest peak at 537.6 eV, the median of seven published spectra, which span 1.1 eV. Lines are Gaussians, 1 eV wide at half height, and there are no vibrations or excitations of a second electron. Everything is for 528 to 548 eV. The edge is where the cross-section first reaches 0.25 Mb, the mean energy is weighted by it, and a peak is a maximum that stands out by 3% of the highest. An initial-state shift is the depth of r²SCAN's 1s level with no hole, less the mean in the perfect cell. For that, the levels of the half of the atoms that lie furthest from the defect are aligned with the perfect cell's. The O is the hydroxyl's, or at a vacancy the one within 4 Å whose level the vacancy changes most, up or down. It's compared with the O at the same site of the perfect film. A film's spectrum would be the mean over all its O. The initial-state shifts aren't corrected for the charged defect's periodic images or background. In, Ga and Zn count as bonded to O within 2.65, 2.35 and 2.5 Å, and to H within 2.45, 2.2 and 2.25, and H to O within 1.3.", "film's_making": "The film is modelled by 8 cubic, periodic and stoichiometric cells of 168 atoms, with no surface and no hydrogen of their own. A learned potential cooled each from a melt, at 10 K/ps from 1,900 to 700 K, at no pressure. r²SCAN relaxed the cells to zero pressure, though a cube keeps a shear stress of about 1 GPa, and aged them: it put a vacancy (neutral, and +2) or a proton at each O, or a hydride beside each metal atom, relaxed, undid that and relaxed again, and kept any form that was over 0.04 eV lower with no O–O or metal–metal bond. A wider search can still find lower ones. A sputtered or ALD film isn't made so, and its structure may differ.", "known_errors": "At three sites in r²SCAN with a whole hole, a 3×3×3 mesh in place of the four k-points changed the cross-section by 1% on average, and moved the edge and peaks by at most 0.1 eV, though a faint peak can come or go. No larger cell was tried, and no second code has repeated a spectrum.", "lab_check": "Six measured peaks of crystalline β-Ga₂O₃, In₂O₃ and Mg(OH)₂ were compared with our nearest ones. On the scale that we had fixed beforehand, from the highest peaks of ZnO and MgO, r²SCAN's with a whole hole were 1.0 eV off on average, or 30% of the peaks' spacing, which misses our bar of 15%. That matched different peaks of MgO, so after seeing the spectra we set the scale here on ZnO alone. On it the miss is 0.5 eV (15%) with a whole hole in either functional, which is no fresh test. Half a hole does as well on the oxides, but gives no separate first peak in the hydroxide. The heights weren't checked, and we found no measured spectrum of a film like these or of a defect.", "series": "O K edges: added H atoms in amorphous In–Ga–Zn oxide (In:Ga:Zn = 2:2:1)", "cell": {"name": "cell 8, site 118", "atoms_with_no_defect": "In28 Ga28 Zn14 O98", "side_Å": 12.98, "film's_density_g/cm³": 5.88}, "charge": "+1", "hydrogen_is": "a hydroxyl", "atoms_within_4_Å_of_the_defect_or_described_below,_by_their_numbers_in_this_cell,_xyz_in_Å": "H 168: 0.00 0.00 0.00; O 93: 0.95 -0.11 -0.18; O 126: -2.02 0.44 -0.42; O 87: -0.55 -2.41 0.01; O 100: -1.09 -0.01 2.27; In 10: -1.30 -1.40 -1.67; O 111: 0.29 2.56 0.51; In 3: 2.07 1.35 1.08; In 25: 1.46 -2.09 1.02; In 8: -1.55 1.90 1.24; Zn 59: 1.86 -0.54 -1.95; O 118: 1.81 -0.35 2.37; In 12: 0.75 2.45 -1.61; O 149: 0.61 -1.95 -2.49; In 2: -1.73 -2.22 1.67; O 82: 2.64 1.87 -0.88; O 128: 1.01 1.00 -3.13; O 91: 2.71 -2.21 -0.73; Ga 36: 0.29 -0.59 3.56; O 90: 0.06 -2.38 2.75; Zn 56: -2.66 1.83 -1.69; O 114: -1.87 -0.27 -3.39; O 86: -1.14 2.66 -2.58; O 78: -3.26 -1.93 -0.86; In 14: -3.89 -0.36 0.33", "about_this_form": ["The film doesn't go back once this defect is undone, so its changes include a lasting rearrangement."], "O": "atom 93", "is": "a hydroxyl's O", "neighbours_(and_how_many_O_each_metal_has)": "Zn at 2.04 Å (5 O), In at 2.23 Å (6 O), In at 2.38 Å (7 O); H at 0.970 Å", "from_the_defect_Å": 0.97, "in_the_perfect_film": "Zn at 1.93 Å (5 O), In at 2.13 Å (5 O), In at 2.23 Å (6 O), In at 2.61 Å (6 O)", "moved_from_there_Å": 0.73, "initial-state_shift_in_r²SCAN_eV": 0.5, "of_which_the_change_from_the_perfect_film_eV": 1.19, "absorption_in_the_perfect_film": {"cross-section_in_Mb_at_every_0.5_eV_from_528_eV": {"r²SCAN, whole hole": "0.00 0.00 0.00 0.00 0.02 0.06 0.17 0.38 0.67 0.84 0.76 0.69 0.75 0.79 0.62 0.54 0.63 0.68 0.67 0.70 0.74 0.71 0.65 0.58 0.52 0.46 0.40 0.36 0.37 0.45 0.52 0.50 0.44 0.39 0.34 0.33 0.37 0.41 0.39 0.36 0.36", "r²SCAN, half a hole": "0.00 0.00 0.00 0.02 0.05 0.12 0.23 0.43 0.75 0.89 0.83 0.72 0.75 0.81 0.73 0.73 0.80 0.81 0.79 0.81 0.82 0.79 0.82 0.81 0.71 0.59 0.46 0.41 0.44 0.54 0.61 0.59 0.52 0.45 0.41 0.43 0.46 0.45 0.41 0.41 0.42", "LAK, whole hole": "0.00 0.00 0.00 0.01 0.02 0.07 0.19 0.40 0.68 0.82 0.74 0.69 0.75 0.74 0.57 0.52 0.61 0.65 0.66 0.68 0.71 0.68 0.62 0.56 0.51 0.45 0.39 0.35 0.36 0.43 0.50 0.49 0.42 0.38 0.34 0.33 0.37 0.40 0.37 0.35 0.36"}, "peaks_in_eV_(and_Mb)": {"r²SCAN, whole hole": "532.5 (0.84), 534.3 (0.80), 538.0 (0.74), 543.1 (0.52), 546.5 (0.41)", "r²SCAN, half a hole": "532.5 (0.89), 534.4 (0.81), 537.8 (0.82), 539.2 (0.83), 543.1 (0.61), 546.1 (0.46)", "LAK, whole hole": "532.5 (0.82), 534.2 (0.77), 538.0 (0.71), 543.2 (0.51), 546.5 (0.40)"}, "edge_eV": {"r²SCAN, whole hole": 531.21, "r²SCAN, half a hole": 531.08, "LAK, whole hole": 531.18}, "mean_energy_eV": {"r²SCAN, whole hole": 538.46, "r²SCAN, half a hole": 538.54, "LAK, whole hole": 538.44}}, "absorption_with_the_defect": {"cross-section_in_Mb_at_every_0.5_eV_from_528_eV": {"r²SCAN, whole hole": "0.00 0.00 0.00 0.00 0.00 0.00 0.00 0.00 0.02 0.07 0.15 0.25 0.44 0.72 0.92 1.03 1.14 1.23 1.21 0.99 0.91 0.89 0.75 0.62 0.54 0.56 0.60 0.60 0.58 0.54 0.51 0.48 0.45 0.45 0.44 0.41 0.41 0.42 0.42 0.41 0.40", "r²SCAN, half a hole": "0.00 0.00 0.00 0.00 0.00 0.00 0.00 0.01 0.04 0.08 0.14 0.22 0.36 0.56 0.74 0.80 0.75 0.76 0.83 0.91 1.15 1.35 1.22 0.94 0.79 0.80 0.79 0.75 0.73 0.70 0.66 0.62 0.59 0.55 0.51 0.49 0.50 0.50 0.49 0.48 0.47", "LAK, whole hole": "0.00 0.00 0.00 0.00 0.00 0.00 0.00 0.00 0.02 0.07 0.14 0.24 0.42 0.71 0.92 1.05 1.18 1.26 1.25 1.00 0.84 0.81 0.70 0.60 0.52 0.51 0.56 0.58 0.57 0.55 0.51 0.48 0.46 0.46 0.45 0.42 0.40 0.41 0.41 0.39 0.39"}, "peaks_in_eV_(and_Mb)": {"r²SCAN, whole hole": "536.7 (1.25), 541.3 (0.61)", "r²SCAN, half a hole": "535.4 (0.80), 538.5 (1.35)", "LAK, whole hole": "536.7 (1.28), 541.5 (0.58)"}, "edge_eV": {"r²SCAN, whole hole": 533.48, "r²SCAN, half a hole": 533.64, "LAK, whole hole": 533.54}, "mean_energy_eV": {"r²SCAN, whole hole": 539.5, "r²SCAN, half a hole": 540.13, "LAK, whole hole": 539.49}}, "change_from_the_perfect_film_eV": {"edge": {"r²SCAN, whole hole": 2.28, "r²SCAN, half a hole": 2.57, "LAK, whole hole": 2.36}, "mean energy": {"r²SCAN, whole hole": 1.04, "r²SCAN, half a hole": 1.59, "LAK, whole hole": 1.04}}, "run_times": ["r²SCAN ground state, with core levels and field gradients, in VASP, 2 runs (168 to 169 atoms): 679 to 729 s each on 16 vCPUs (AMD EPYC).", "r²SCAN single point with a core hole, and its absorption at that density, in VASP, 2 runs (168 to 169 atoms): 2,115 to 2,229 s each on 16 vCPUs (AMD EPYC, Intel Xeon).", "r²SCAN single point with half a core hole, and its absorption at that density, in VASP, 2 runs (168 to 169 atoms): 1,570 to 3,414 s each on 16 vCPUs (AMD EPYC, Intel Xeon).", "LAK single point with a core hole, and its absorption at that density, in VASP, 2 runs (168 to 169 atoms): 2,308 to 2,350 s each on 16 vCPUs (AMD EPYC, Intel Xeon).", "LAK ground state, with core levels and field gradients, in VASP, 2 runs (168 to 169 atoms): 610 to 956 s each on 16 vCPUs (AMD EPYC)."]}